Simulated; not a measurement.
{"formula": "ScZrAuZn", "space_group": "Pmm2", "property": "Bader charges", "method": {"name": "r²SCAN, with Bader's analysis of the density", "program": "our DFT code", "known_error": "In our tests on over 100 crystals, our DFT code's and VASP's mean charges of an element differed by 0.01 e in the median, and by about 0.3 e at most, in perchlorates, where our DFT code's match a calculation with all the electrons."}, "notes": ["Sites are numbered by element in the order of the structure's list, and are given only where an element's atoms differ by 0.05 e or more.", "A Bader charge is not an oxidation state: in a salt it's usually smaller, and in an alloy it also counts how the atoms share the space.", "Our own script averages the atoms' charges, and gives any maximum of the density on a bond between two like atoms of a non-metal or metalloid to those atoms.", "Electrons between the atoms, as in an electride, count as an atom's unless the density has a maximum there.", "The values leave out spin–orbit coupling.", "The remaining notes are on the crystal's structure and ground state.", "r²SCAN can give a metal moments that are too large, or that the real one lacks, and can choose the wrong order."], "caution": "The crystal's structure or ground state is in some doubt; see the notes after the results.", "values": {"mean_charges_e": {"Sc": 1.55, "Zr": 1.26, "Au": -1.69, "Zn": -1.13}, "charges_of_unlike_sites_e": {"Zn1": -1.15, "Zn2": -1.1}, "mean_basin_volumes_Å3": {"Sc": 11.3, "Zr": 16.6, "Au": 26.7, "Zn": 21.4}}, "structure": {"cell": {"a": 3.343, "b": 6.745, "c": 6.742}, "sites": [["Sc", "2g", 0, 0.2409, 0], ["Zr", "2g", 0, 0.2663, 0.4891], ["Au", "1c", 0.5, 0, 0.7386], ["Au", "1d", 0.5, 0.5, 0.7869], ["Zn", "1c", 0.5, 0, 0.2603], ["Zn", "1d", 0.5, 0.5, 0.2239]], "relaxed_in": "r²SCAN", "starting_structure": "a calculated one from the Alexandria database"}, "ground_state": {"method": "r²SCAN", "program": "our DFT code", "energy_above_hull_meV_per_atom": 69, "magnetic_order": "antiferromagnetic", "kind_of_order_is_decided_in_this_method": false}, "notes_on_the_results": {"notes": ["The remaining notes are on the crystal's structure and ground state.", "The crystal's relaxation began in space group P4mm with 4 atoms in the primitive cell, and didn't keep that symmetry.", "The magnetic order is undecided, since the lowest states are too close to rank with confidence."]}, "run_times": {"this_property": ["Our DFT code, r²SCAN single point with Bader charges (16 atoms, 768 k-points, spin-polarised): 3.2 min on 16 vCPUs (AMD EPYC)."]}}